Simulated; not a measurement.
{"series": "dissociative adsorption, as the site's atoms change (reaction: SnH₄(g) → SnH₃* + H*; crystal: Si; face: (001)-2×1; cover of the other sites: none; site: neighbouring atoms of two dimers in one row)", "what_changes": "the site's atoms", "about": "These values are gathered from the members' own records, and the series may have further members that aren't given here. A pair of members is compared in the methods that have both. The methods disagree on it if two put it in opposite orders, each by more than any stated margin, and it's otherwise too close to tell if one is within that margin. Signs are counted likewise. A percentage is null where the mean size is within the margin. Agreement between methods doesn't show that they're right.", "quantities": [{"quantity": "the barrier from the lowest earlier minimum on the surface to the saddle, in eV", "methods_and_checks": ["Plane-wave PAW DFT on slabs in the DFT code, with no zero-point terms. A learned potential proposed the structures, r²SCAN+rVV10 converged them, and any other method is a single point on those. This sort of step missed our check against measurements. Against 3 measured activation energies of hydrides' and HCl's sticking on Si(001) and Ge(001), with zero-point terms added and the lowest of our mechanisms for each, r²SCAN+rVV10 was off by 0.33 eV on average (98% of their mean size), and too low in each. On the same structures the error was 0.26 eV (77%) in HSE06-D3(BJ), 0.21 eV (62%) in rev-vdW-DF2, 0.19 eV (57%) in RPBE. An apparent activation energy of sticking is only a rough measure of the saddle's energy from the gas. RPBE has no dispersion term, so can put a state that dispersion binds, as it does a large adsorbed molecule, far too high. The methods' agreement is therefore also counted without it."], "members": [{"member": "at neighbouring atoms of two dimers in one row (bare Ge and bare Ge)", "note": "Its own record lists a doubt.", "r²SCAN+rVV10": 0.33, "HSE06-D3(BJ)": 0.42, "rev-vdW-DF2": 0.35, "RPBE": 0.23}, {"member": "at neighbouring atoms of two dimers in one row (bare Si and bare Ge)", "note": "No path was found."}, {"member": "at neighbouring atoms of two dimers in one row (bare Si and bare Si)", "note": "Its own record lists a doubt.", "r²SCAN+rVV10": 0.11, "HSE06-D3(BJ)": 0.14, "rev-vdW-DF2": 0.09, "RPBE": 0.06}], "agreement": {"margin": 0.03, "all methods but RPBE": {"on_each_member's_sign": {"agree": 2, "disagree": 0}, "on_each_pair's_order": {"agree": 1, "disagree": 0}}, "all methods": {"on_each_member's_sign": {"agree": 2, "disagree": 0}, "on_each_pair's_order": {"agree": 1, "disagree": 0}}, "HSE06-D3(BJ) against r²SCAN+rVV10": {"on_each_member's_sign": {"agree": 2, "disagree": 0}, "on_each_pair's_order": {"agree": 1, "disagree": 0}, "mean_difference": 0.06, "mean_absolute_difference_as_percent_of_the_mean_size": 27.3, "mean_absolute_difference_in_changes_between_members_as_percent_of_their_mean_size": 27.3}, "rev-vdW-DF2 against r²SCAN+rVV10": {"on_each_member's_sign": {"agree": 2, "disagree": 0}, "on_each_pair's_order": {"agree": 1, "disagree": 0}, "mean_difference": 0.0, "mean_absolute_difference_as_percent_of_the_mean_size": 9.1, "mean_absolute_difference_in_changes_between_members_as_percent_of_their_mean_size": 18.2}, "RPBE against r²SCAN+rVV10": {"on_each_member's_sign": {"agree": 2, "disagree": 0}, "on_each_pair's_order": {"agree": 1, "disagree": 0}, "mean_difference": -0.075, "mean_absolute_difference_as_percent_of_the_mean_size": 34.1, "mean_absolute_difference_in_changes_between_members_as_percent_of_their_mean_size": 22.7}}}, {"quantity": "the largest rise on the whole way from the reactants to the products, any desorption included, in eV", "methods_and_checks": ["Plane-wave PAW DFT on slabs in the DFT code, with no zero-point terms. A learned potential proposed the structures, r²SCAN+rVV10 converged them, and any other method is a single point on those. This sort of step missed our check against measurements. Against 3 measured activation energies of hydrides' and HCl's sticking on Si(001) and Ge(001), with zero-point terms added and the lowest of our mechanisms for each, r²SCAN+rVV10 was off by 0.33 eV on average (98% of their mean size), and too low in each. On the same structures the error was 0.26 eV (77%) in HSE06-D3(BJ), 0.21 eV (62%) in rev-vdW-DF2, 0.19 eV (57%) in RPBE. An apparent activation energy of sticking is only a rough measure of the saddle's energy from the gas. RPBE has no dispersion term, so can put a state that dispersion binds, as it does a large adsorbed molecule, far too high. The methods' agreement is therefore also counted without it."], "members": [{"member": "at neighbouring atoms of two dimers in one row (bare Ge and bare Ge)", "note": "Its own record lists a doubt.", "r²SCAN+rVV10": 0.33, "HSE06-D3(BJ)": 0.42, "rev-vdW-DF2": 0.35, "RPBE": 0.23}, {"member": "at neighbouring atoms of two dimers in one row (bare Si and bare Ge)", "note": "No path was found."}, {"member": "at neighbouring atoms of two dimers in one row (bare Si and bare Si)", "note": "Its own record lists a doubt.", "r²SCAN+rVV10": 0.11, "HSE06-D3(BJ)": 0.14, "rev-vdW-DF2": 0.09, "RPBE": 0.06}], "agreement": {"margin": 0.03, "all methods but RPBE": {"on_each_member's_sign": {"agree": 2, "disagree": 0}, "on_each_pair's_order": {"agree": 1, "disagree": 0}}, "all methods": {"on_each_member's_sign": {"agree": 2, "disagree": 0}, "on_each_pair's_order": {"agree": 1, "disagree": 0}}, "HSE06-D3(BJ) against r²SCAN+rVV10": {"on_each_member's_sign": {"agree": 2, "disagree": 0}, "on_each_pair's_order": {"agree": 1, "disagree": 0}, "mean_difference": 0.06, "mean_absolute_difference_as_percent_of_the_mean_size": 27.3, "mean_absolute_difference_in_changes_between_members_as_percent_of_their_mean_size": 27.3}, "rev-vdW-DF2 against r²SCAN+rVV10": {"on_each_member's_sign": {"agree": 2, "disagree": 0}, "on_each_pair's_order": {"agree": 1, "disagree": 0}, "mean_difference": 0.0, "mean_absolute_difference_as_percent_of_the_mean_size": 9.1, "mean_absolute_difference_in_changes_between_members_as_percent_of_their_mean_size": 18.2}, "RPBE against r²SCAN+rVV10": {"on_each_member's_sign": {"agree": 2, "disagree": 0}, "on_each_pair's_order": {"agree": 1, "disagree": 0}, "mean_difference": -0.075, "mean_absolute_difference_as_percent_of_the_mean_size": 34.1, "mean_absolute_difference_in_changes_between_members_as_percent_of_their_mean_size": 22.7}}}, {"quantity": "the saddle's energy from the gas, in eV", "methods_and_checks": ["Plane-wave PAW DFT on slabs in the DFT code, with no zero-point terms. A learned potential proposed the structures, r²SCAN+rVV10 converged them, and any other method is a single point on those. This sort of step missed our check against measurements. Against 3 measured activation energies of hydrides' and HCl's sticking on Si(001) and Ge(001), with zero-point terms added and the lowest of our mechanisms for each, r²SCAN+rVV10 was off by 0.33 eV on average (98% of their mean size), and too low in each. On the same structures the error was 0.26 eV (77%) in HSE06-D3(BJ), 0.21 eV (62%) in rev-vdW-DF2, 0.19 eV (57%) in RPBE. An apparent activation energy of sticking is only a rough measure of the saddle's energy from the gas. RPBE has no dispersion term, so can put a state that dispersion binds, as it does a large adsorbed molecule, far too high. The methods' agreement is therefore also counted without it."], "members": [{"member": "at neighbouring atoms of two dimers in one row (bare Ge and bare Ge)", "note": "Its own record lists a doubt.", "r²SCAN+rVV10": -0.4, "HSE06-D3(BJ)": -0.46, "rev-vdW-DF2": -0.3, "RPBE": 0.18}, {"member": "at neighbouring atoms of two dimers in one row (bare Si and bare Ge)", "note": "No path was found."}, {"member": "at neighbouring atoms of two dimers in one row (bare Si and bare Si)", "note": "Its own record lists a doubt.", "r²SCAN+rVV10": -0.59, "HSE06-D3(BJ)": -0.68, "rev-vdW-DF2": -0.52, "RPBE": -0.06}], "agreement": {"margin": 0.03, "all methods but RPBE": {"on_each_member's_sign": {"agree": 2, "disagree": 0}, "on_each_pair's_order": {"agree": 1, "disagree": 0}}, "all methods": {"on_each_member's_sign": {"agree": 1, "disagree": 1}, "on_each_pair's_order": {"agree": 1, "disagree": 0}}, "HSE06-D3(BJ) against r²SCAN+rVV10": {"on_each_member's_sign": {"agree": 2, "disagree": 0}, "on_each_pair's_order": {"agree": 1, "disagree": 0}, "mean_difference": -0.075, "mean_absolute_difference_as_percent_of_the_mean_size": 15.2, "mean_absolute_difference_in_changes_between_members_as_percent_of_their_mean_size": 15.8}, "rev-vdW-DF2 against r²SCAN+rVV10": {"on_each_member's_sign": {"agree": 2, "disagree": 0}, "on_each_pair's_order": {"agree": 1, "disagree": 0}, "mean_difference": 0.085, "mean_absolute_difference_as_percent_of_the_mean_size": 17.2, "mean_absolute_difference_in_changes_between_members_as_percent_of_their_mean_size": 15.8}, "RPBE against r²SCAN+rVV10": {"on_each_member's_sign": {"agree": 1, "disagree": 1}, "on_each_pair's_order": {"agree": 1, "disagree": 0}, "mean_difference": 0.555, "mean_absolute_difference_as_percent_of_the_mean_size": 112.1, "mean_absolute_difference_in_changes_between_members_as_percent_of_their_mean_size": 26.3}}}, {"quantity": "the adsorption energy, in eV", "methods_and_checks": ["Plane-wave PAW DFT on slabs in the DFT code, with no zero-point terms. A learned potential proposed the structures, r²SCAN+rVV10 converged them, and any other method is a single point on those. This sort of step missed our check against measurements. Against 3 measured activation energies of hydrides' and HCl's sticking on Si(001) and Ge(001), with zero-point terms added and the lowest of our mechanisms for each, r²SCAN+rVV10 was off by 0.33 eV on average (98% of their mean size), and too low in each. On the same structures the error was 0.26 eV (77%) in HSE06-D3(BJ), 0.21 eV (62%) in rev-vdW-DF2, 0.19 eV (57%) in RPBE. An apparent activation energy of sticking is only a rough measure of the saddle's energy from the gas. RPBE has no dispersion term, so can put a state that dispersion binds, as it does a large adsorbed molecule, far too high. The methods' agreement is therefore also counted without it."], "members": [{"member": "at neighbouring atoms of two dimers in one row (bare Ge and bare Ge)", "note": "Its own record lists a doubt.", "r²SCAN+rVV10": -0.73, "HSE06-D3(BJ)": -0.88, "rev-vdW-DF2": -0.65, "RPBE": -0.05}, {"member": "at neighbouring atoms of two dimers in one row (bare Si and bare Ge)", "note": "Its own record lists a doubt.", "r²SCAN+rVV10": -0.67, "HSE06-D3(BJ)": -0.78, "rev-vdW-DF2": -0.58, "RPBE": -0.1}, {"member": "at neighbouring atoms of two dimers in one row (bare Si and bare Si)", "note": "Its own record lists a doubt.", "r²SCAN+rVV10": -0.7, "HSE06-D3(BJ)": -0.82, "rev-vdW-DF2": -0.62, "RPBE": -0.12}], "agreement": {"margin": 0.03, "all methods but RPBE": {"on_each_member's_sign": {"agree": 3, "disagree": 0}, "on_each_pair's_order": {"agree": 1, "disagree": 0, "too_close_to_tell": 2}}, "all methods": {"on_each_member's_sign": {"agree": 3, "disagree": 0}, "on_each_pair's_order": {"agree": 0, "disagree": 2, "too_close_to_tell": 1}}, "HSE06-D3(BJ) against r²SCAN+rVV10": {"on_each_member's_sign": {"agree": 3, "disagree": 0}, "on_each_pair's_order": {"agree": 1, "disagree": 0, "too_close_to_tell": 2}, "mean_difference": -0.127, "mean_absolute_difference_as_percent_of_the_mean_size": 18.1, "mean_absolute_difference_in_changes_between_members_as_percent_of_their_mean_size": 66.7}, "rev-vdW-DF2 against r²SCAN+rVV10": {"on_each_member's_sign": {"agree": 3, "disagree": 0}, "on_each_pair's_order": {"agree": 1, "disagree": 0, "too_close_to_tell": 2}, "mean_difference": 0.0833, "mean_absolute_difference_as_percent_of_the_mean_size": 11.9, "mean_absolute_difference_in_changes_between_members_as_percent_of_their_mean_size": 16.7}, "RPBE against r²SCAN+rVV10": {"on_each_member's_sign": {"agree": 3, "disagree": 0}, "on_each_pair's_order": {"agree": 0, "disagree": 1, "too_close_to_tell": 2}, "mean_difference": 0.61, "mean_absolute_difference_as_percent_of_the_mean_size": 87.1, "mean_absolute_difference_in_changes_between_members_as_percent_of_their_mean_size": 183.3}}}, {"quantity": "the reaction energy, in eV", "methods_and_checks": ["Plane-wave PAW DFT on slabs in the DFT code, with no zero-point terms. A learned potential proposed the structures, r²SCAN+rVV10 converged them, and any other method is a single point on those. This sort of step missed our check against measurements. Against 3 measured activation energies of hydrides' and HCl's sticking on Si(001) and Ge(001), with zero-point terms added and the lowest of our mechanisms for each, r²SCAN+rVV10 was off by 0.33 eV on average (98% of their mean size), and too low in each. On the same structures the error was 0.26 eV (77%) in HSE06-D3(BJ), 0.21 eV (62%) in rev-vdW-DF2, 0.19 eV (57%) in RPBE. An apparent activation energy of sticking is only a rough measure of the saddle's energy from the gas. RPBE has no dispersion term, so can put a state that dispersion binds, as it does a large adsorbed molecule, far too high. The methods' agreement is therefore also counted without it."], "members": [{"member": "at neighbouring atoms of two dimers in one row (bare Ge and bare Ge)", "note": "Its own record lists a doubt.", "r²SCAN+rVV10": -1.9, "HSE06-D3(BJ)": -1.95, "rev-vdW-DF2": -1.4, "RPBE": -0.96}, {"member": "at neighbouring atoms of two dimers in one row (bare Si and bare Ge)", "note": "Its own record lists a doubt.", "r²SCAN+rVV10": -2.11, "HSE06-D3(BJ)": -2.13, "rev-vdW-DF2": -1.93, "RPBE": -1.3}, {"member": "at neighbouring atoms of two dimers in one row (bare Si and bare Si)", "note": "Its own record lists a doubt.", "r²SCAN+rVV10": -2.47, "HSE06-D3(BJ)": -2.5, "rev-vdW-DF2": -2.05, "RPBE": -1.63}], "agreement": {"margin": 0.03, "all methods but RPBE": {"on_each_member's_sign": {"agree": 3, "disagree": 0}, "on_each_pair's_order": {"agree": 3, "disagree": 0}}, "all methods": {"on_each_member's_sign": {"agree": 3, "disagree": 0}, "on_each_pair's_order": {"agree": 3, "disagree": 0}}, "HSE06-D3(BJ) against r²SCAN+rVV10": {"on_each_member's_sign": {"agree": 3, "disagree": 0}, "on_each_pair's_order": {"agree": 3, "disagree": 0}, "mean_difference": -0.0333, "mean_absolute_difference_as_percent_of_the_mean_size": 1.5, "mean_absolute_difference_in_changes_between_members_as_percent_of_their_mean_size": 5.3}, "rev-vdW-DF2 against r²SCAN+rVV10": {"on_each_member's_sign": {"agree": 3, "disagree": 0}, "on_each_pair's_order": {"agree": 3, "disagree": 0}, "mean_difference": 0.367, "mean_absolute_difference_as_percent_of_the_mean_size": 17.0, "mean_absolute_difference_in_changes_between_members_as_percent_of_their_mean_size": 56.1}, "RPBE against r²SCAN+rVV10": {"on_each_member's_sign": {"agree": 3, "disagree": 0}, "on_each_pair's_order": {"agree": 3, "disagree": 0}, "mean_difference": 0.863, "mean_absolute_difference_as_percent_of_the_mean_size": 40.0, "mean_absolute_difference_in_changes_between_members_as_percent_of_their_mean_size": 22.8}}}]}